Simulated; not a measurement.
{"film": "amorphous InGaZnO₄", "defect": "one added H", "method": "Plane-wave PAW DFT in VASP 6.6.1, with the potentials In_d, Ga_d_GW, Zn, O and H, at 450 eV, in a periodic amorphous cell of about 72 metal atoms, made self-consistent at the one k-point (¼, ¼, ¼). Each run begins with a rough one in PBEsol, which in a charged cell gives a BRMIX warning, as it starts from neutral atoms. Every run is a single point at a structure that r²SCAN relaxed in our DFT code, in a cell that a learned potential had quenched. A defect's structure is a minimum from a search about one site. It needn't be the lowest there, nor its charge the stable one. The cell has one defect for about 100 O, and a uniform background cancels any charge. Its O are matched to the perfect film's by the least movement, which also names any vacant site, and a distance from the defect is from the nearest of that site and its H. r²SCAN and LAK are meta-GGAs, and HSE06 is a screened hybrid. A quadrupole coupling, as NMR sees it, is C_Q = eQV_zz/h, where V_zz is the largest principal value in size of the electric field gradient at the nucleus, with the atoms at rest and no spin. η is that tensor's asymmetry, from 0 to 1, and near 1 the sign of C_Q means little. Q is 2.85783 for ²H, −25.58 for ¹⁷O, 772 for ¹¹⁵In, 107 for ⁷¹Ga and 122 for ⁶⁷Zn, in mb (Pyykkö, Mol. Phys. 116, 1328, 2018), the last good to 8%. The cores are frozen, so their polarisation is left out. The atoms described are any H, any hydroxyl's O, the nearest metal to any H on metal and, where electrons are trapped, the nearby metal or pair of metals whose spheres gain most s electrons in r²SCAN. Beside an H, those must also match the metals that hold the electrons in our DFT code. If that leaves no O or no metal, the most changed one is added, which is that within 4 Å whose 1s level the defect moves most, up or down. In, Ga and Zn count as bonded to O within 2.65, 2.35 and 2.5 Å, and to H within 2.45, 2.2 and 2.25, and H to O within 1.3.", "film's_making": "The film is modelled by 8 cubic, periodic and stoichiometric cells of 168 atoms, with no surface and no hydrogen of their own. A learned potential cooled each from a melt, at 10 K/ps from 1,900 to 700 K, at no pressure. r²SCAN relaxed the cells to zero pressure, though a cube keeps a shear stress of about 1 GPa, and aged them: it put a vacancy (neutral, and +2) or a proton at each O, or a hydride beside each metal atom, relaxed, undid that and relaxed again, and kept any form that was over 0.04 eV lower with no O–O or metal–metal bond. A wider search can still find lower ones. A sputtered or ALD film isn't made so, and its structure may differ.", "known_errors": "Against PySCF's r²SCAN with all electrons in 11 small molecules, the gradients at In, Ga and Zn were on average 10 to 12% too small with the usual potentials, and 2 to 4% with semicore ones, which free the next s and p shells. With either they were about 4% too small at O, and 3% too large at H. In four cells of amorphous InGaZnO₄, semicore potentials raised In's by 10%, Ga's by 9% and Zn's by 4%. No value here is corrected for that. In five defects' cells with the usual potentials, a cutoff of 600 eV or four k-points moved an element's in r²SCAN by under 1% on average. No larger cell was tried, and no second code has repeated a film.", "lab_check": "Against seven measured couplings of Zn, Ga and O in crystalline oxides and hydroxides, r²SCAN's median miss was 20%, which misses our bar of 15%, LAK's 20% and HSE06's 18%. r²SCAN's were 20 to 26% too small at three Ga, 43% at the one Zn, and up to 17% too large at three O. With semicore potentials, which we tried afterwards, its median miss was 18%. We found none at In or H, or in a film.", "series": "Quadrupole couplings: added H atoms in amorphous InGaZnO₄", "cell": {"name": "cell 1, site 162", "atoms_with_no_defect": "In24 Ga24 Zn24 O96", "side_Å": 12.93, "film's_density_g/cm³": 5.84}, "charge": "−1", "hydrogen_is": "H on metal", "atoms_within_4_Å_of_the_defect_or_described_below,_by_their_numbers_in_this_cell,_xyz_in_Å": "H 168: 0.00 0.00 0.00; Zn 56: -1.46 0.58 -0.33; In 1: 1.13 0.34 -1.56; Zn 52: 1.61 -1.49 1.13; Zn 63: 1.33 1.63 1.39; O 166: -0.52 1.66 1.88; O 162: 2.23 -1.14 -0.65; O 75: -2.27 -1.35 -0.31; O 147: 2.02 1.79 -0.36; O 79: -0.39 -0.23 -2.84; O 121: 0.02 -2.69 1.13; O 126: 1.69 -0.03 2.38; O 165: -1.21 2.18 -1.63; Ga 46: -1.71 -2.01 1.40; O 140: -3.12 1.45 0.16; O 113: -1.74 -0.91 2.88; Ga 36: -2.19 -2.50 -1.78; Ga 42: -0.90 0.94 3.56; In 3: -2.24 2.81 1.54; O 104: 2.16 1.46 -2.99", "about_this_form": ["The perfect film here is a lower form of the cell, to which the search for this defect led.", "This form came from a search for H on metal, which usually isn't the lowest at this charge: in r²SCAN a hydroxyl beside a metal–metal bond is often lower."], "nuclei": [{"nucleus": "²H of atom 168", "is": "an H on metal", "neighbours_(and_how_many_O_each_metal_has)": "Zn at 1.60 Å (3 O), In at 1.96 Å (4 O); nearest O at 2.56 and 2.58 Å", "C_Q_MHz": {"r²SCAN": 0.053, "LAK": 0.055, "HSE06": 0.055}, "η": {"r²SCAN": 0.62, "LAK": 0.62, "HSE06": 0.64}}, {"nucleus": "¹⁷O of atom 166", "is": "the most changed O within 4 Å", "neighbours_(and_how_many_O_each_metal_has)": "Ga at 1.87 Å (5 O), Zn at 1.91 Å (4 O), In at 2.10 Å (5 O)", "from_the_defect_Å": 2.56, "in_the_perfect_film": "Zn at 1.96 Å (4 O), Ga at 1.98 Å (5 O), Zn at 2.15 Å (4 O), In at 2.18 Å (5 O)", "moved_from_there_Å": 0.45, "in_the_perfect_film_in_r²SCAN": {"C_Q_MHz": -2.6, "η": 0.7}, "C_Q_MHz": {"r²SCAN": 4.25, "LAK": 4.04, "HSE06": 4.43}, "η": {"r²SCAN": 0.72, "LAK": 0.79, "HSE06": 0.7}}, {"nucleus": "⁶⁷Zn of atom 56", "is": "the nearest metal to an H on metal", "neighbours": "O at 1.94, 2.08 and 2.10 Å; H at 1.60 Å; nearest metal In at 2.88 Å", "from_the_defect_Å": 1.6, "in_the_perfect_film": "O at 1.95, 1.96, 2.00 and 2.15 Å; nearest metal In at 2.91 Å", "moved_from_there_Å": 0.08, "in_the_perfect_film_in_r²SCAN": {"C_Q_MHz": 17.8, "η": 0.81}, "C_Q_MHz": {"r²SCAN": -35.2, "LAK": -35.9, "HSE06": -36.5}, "η": {"r²SCAN": 0.98, "LAK": 0.98, "HSE06": 0.95}}], "other_atoms_within_4_Å": {"columns": "the atom (and its neighbours), its distance from the defect in Å, C_Q in MHz in the perfect film in r²SCAN, the same here in r²SCAN, LAK and HSE06, and η here in r²SCAN", "rows": ["In 1 (4 O and 1 H, was 5 O) 1.96 304 261 259 272 0.30", "Zn 52 (4 O) 2.47 20.3 18.5 18.7 18.8 0.53", "Zn 63 (4 O) 2.52 11.4 -15.8 -16.0 -16.4 0.55", "O 162 (In2Zn) 2.59 6.12 4.65 4.17 4.91 0.20", "O 75 (Ga2Zn) 2.66 5.76 4.20 3.97 4.36 0.84", "O 147 (InGaZn) 2.73 5.27 -4.59 -4.31 -4.75 0.92", "O 79 (In3) 2.87 2.72 3.42 3.10 3.67 0.23", "O 121 (Ga2Zn) 2.92 5.30 5.42 4.99 5.63 0.79", "O 126 (GaZn2) 2.93 -3.25 -3.49 -3.25 -3.68 0.98", "O 165 (InGaZn2, was In2GaZn) 2.98 -3.55 -2.36 -2.31 -2.43 0.63", "Ga 46 (4 O) 2.98 10.3 9.3 -9.4 9.9 0.98", "O 140 (In2Zn2) 3.44 1.12 2.14 2.00 2.30 0.85", "O 113 (InGa2Zn) 3.49 -3.12 -3.37 -3.18 -3.52 0.59", "Ga 36 (4 O) 3.77 21.0 19.3 19.4 20.0 0.82", "Ga 42 (5 O) 3.79 -22.0 -28.2 -28.5 -29.5 0.24", "In 3 (5 O) 3.91 263 237 235 248 0.72", "O 104 (In2GaZn, was In2Zn) 3.97 4.05 1.88 -1.75 2.05 0.98"]}, "run_times": ["r²SCAN ground state, with core levels and field gradients, in VASP, 2 runs (168 to 169 atoms): 527 to 629 s each on 16 vCPUs (Intel Xeon).", "LAK ground state, with core levels and field gradients, in VASP (169 atoms): 815 s on 16 vCPUs (AMD EPYC).", "HSE06 ground state, with core levels and field gradients, in VASP (169 atoms): 5,668 s on 16 vCPUs (AMD EPYC)."]}